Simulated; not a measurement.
{"formula": "Eu2AlTiO6", "space_group": "P2_1/c", "property": "Mössbauer parameters", "of": {"nucleus": "151Eu"}, "method": {"name": "r²SCAN", "program": "dft", "known_error": "In our tests its isomer shifts missed 26 measured ones by 1.3 mm/s on average, of a range of 14."}, "notes": ["The parameters are for atoms at rest. Velocities are for the γ ray of 21.54 keV. The coupling is eQVzz, for the ground level's tabulated quadrupole moment Q of +903 mb (Stone, IAEA, INDC(NDS)-0833, 2021).", "The isomer shift is against EuF₃, from the density at the nucleus by a straight line that is fitted to the measured shifts of 26 sites. It spreads the shifts of Eu(II) about half as widely again as they are measured. For Eu(III) it has held only in oxides and a fluoride. Beside Cl and Br, r²SCAN left that ion partly divalent, and its shift 4 mm/s too low. We haven't compared this nucleus's calculated couplings with measured ones.", "Spin–orbit coupling is left out, which can move the gradients at and beside Eu. In our tests it moved some heavy elements' by next to nothing, and Bi's in Bi₂Se₃ by over half.", "The gradients are those of the magnetic state, whose order, uneven filling of the orbitals or slight distortion can give a site a gradient or an asymmetry that the structure's symmetry forbids.", "In a metal, Eu that is really trivalent or of intermediate valence can come out too nearly divalent, with a shift that is several mm/s too low.", "The remaining notes are on the crystal's structure and ground state.", "r²SCAN can make the volume of a compound of divalent Eu 5% too small. It also binds trivalent Eu too weakly, by about 0.6 eV for each Eu atom beyond its usual error, in our test against measurement.", "r²SCAN can choose the wrong magnetic order in a metal."], "caution": "The crystal's structure or ground state is in some doubt; see the notes after the results.", "values": {"sites": {"Eu": {"isomer_shift_mm_per_s": -6.4, "quadrupole_coupling_mm_per_s": null}}}, "structure": {"cell": {"a": 5.396, "b": 5.39, "c": 9.349, "beta": 125.21}, "sites": [["Eu", "4e", 0.2465, 0.0196, 0.7496], ["Al", "2a", 0, 0, 0], ["Ti", "2d", 0.5, 0, 0.5], ["O", "4e", 0.1933, 0.2271, 0.4725], ["O", "4e", 0.2445, 0.7207, 0.4722], ["O", "4e", 0.3002, 0.0066, 0.2467]], "relaxed_in": "r²SCAN", "starting_structure": "a guess, made by putting other elements into another crystal's structure, and relaxing or resizing it with learned potentials"}, "ground_state": {"method": "r²SCAN", "program": "dft", "energy_above_hull_meV_per_atom": 0, "magnetic_order": "ferromagnetic", "kind_of_order_is_decided_in_this_method": false}, "notes_on_the_results": {"notes": ["At Eu the calculation gives a quadrupole coupling eQVzz of −11.58 mm/s, from Vzz = −9.22 at 41° to its shortest bond (to O) and η = 0.50, with Vzz in 10²¹ V/m².", "No quadrupole coupling is given as a value, since the f shell isn't half full, and this calculation can't be relied on for which of its orbitals are filled.", "No hyperfine field is given, since in our tests at Eu and Gd its contact part was 3 to 8 times the whole measured field.", "The remaining notes are on the crystal's structure and ground state.", "Its Eu has a moment of about 6 μB, which marks it as trivalent, or nearly so. The real trivalent ion has no moment in its ground state, since its orbital moment, which is left out here, cancels its spin. r²SCAN also puts its one empty majority-spin 4f level at or just above the Fermi level, which closes any real gap or makes it far too narrow.", "The magnetic order is undecided, since the lowest states are too close to rank with confidence.", "r²SCAN puts europium's filled 4f states too high, which often closes a gap, and then makes its magnetic order unreliable. In that functional the crystal's electrons nearly fill whole bands, so the real one may well be a semiconductor."]}, "run_times": {"this_property": ["r²SCAN single point with electric field gradients, 2 runs (20 atoms, spin-polarised): 94 s (392 k-points) and 2.6 min (840 k-points) on 16 vCPUs (Intel Xeon)."]}}